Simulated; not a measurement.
{"formula": "Rh", "space_group": "Fm-3m", "property": "the elastic constants, and the bulk, shear and Young's moduli, in a hybrid", "method": {"name": "small strains in a hybrid, starting from the crystal as relaxed in B3LYP", "program": "dft", "run_in": "B3LYP", "as_run": ["The DFT code strained the relaxed crystal in B3LYP. Its stresses are corrected for a coarse k-mesh by runs of r²SCAN. r²SCAN has next to no gap there, so that correction is rough. With unscreened exchange a metal's shear constants may be further off."], "in_general": "The crystal is strained slightly along each independent direction, in the hybrid that relaxed it and its own magnetic order. Each cell's atoms are relaxed on a coarse k-mesh, and r²SCAN's change of stress on a fine one corrects for that, except in a magnetic or correlated insulator, or where a strain nearly closes r²SCAN's gap. The moduli are Hill's means at 0 K. The DFT code relaxes the crystal and each strained cell's atoms, and gives the stresses. Our own scripts combine them and fit the constants."}, "caution": "Some of these results are doubtful; see the notes after them.", "structure": {"cell": {"a": 3.844}, "sites": [["Rh", "4a", 0, 0, 0]], "relaxed_in": "B3LYP", "starting_structure": "a measured one from the Crystallography Open Database"}, "values": {"bulk_modulus_in_GPa": 249, "shear_modulus_in_GPa": 139, "Young's_modulus_in_GPa": 352}, "notes_on_the_results": {"notes": ["The DFT code strained the relaxed crystal in B3LYP. Its stresses are corrected for a coarse k-mesh by runs of r²SCAN. r²SCAN has next to no gap there, so that correction is rough. With unscreened exchange a metal's shear constants may be further off.", "Elastic constants in GPa (atoms relaxed under strains of about 2%): C₁₁ = 401, C₁₂ = 173, C₄₄ = 159.", "A polycrystal, by Hill's mean: bulk modulus 249 GPa, shear modulus 139 GPa, Young's modulus 352 GPa, Poisson's ratio 0.26.", "With 4,096 k-points on the coarse mesh in place of 2,744, the bulk and shear moduli are 249 and 140 GPa, and single strains' stiffnesses move by up to 2%.", "Held at the hybrid's lattice and not its own, and with its atoms relaxed, r²SCAN gives a bulk modulus of 236 GPa and a shear modulus of 143 GPa."], "on_the_method": {"caveats": ["With 4,096 k-points on the coarse mesh in place of 2,744, the bulk and shear moduli are 249 and 140 GPa, and single strains' stiffnesses move by up to 2%."]}}, "run_times": {"this_calculation": ["r²SCAN relaxation in a fixed cell for the elastic constants (1 atom, 30×30×30 k-mesh, 1 step): 8 s on 4 vCPUs (Intel Xeon).", "r²SCAN relaxation in a fixed cell for the elastic constants, 2 runs (1 atom, 30×30×30 k-mesh, 1 step): 6 to 7 s each on 16 vCPUs (AMD EPYC).", "B3LYP relaxation in a fixed cell for the elastic constants, 2 runs (1 atom, 14×14×14 k-mesh, 1 step): 23 s each on 16 vCPUs (AMD EPYC).", "r²SCAN single point for the elastic constants, 6 runs (1 atom): from 3 s (14×14×14 k-mesh) to 25 s (30×30×30 k-mesh) on 4 vCPUs, summing to 53 s.", "B3LYP single point for the elastic constants, 2 runs (1 atom, 16×16×16 k-mesh): 66 s each on 16 vCPUs (AMD EPYC).", "Together these used 55 vCPU-minutes."]}}